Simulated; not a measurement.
{"formula": "Nd2ONCl", "space_group": "P3m1", "property": "orbital make-up of the electronic states", "method": {"name": "r²SCAN, with Löwdin's projections of the states", "program": "our DFT code", "known_error": "In our tests on 61 crystals, our DFT code and VASP agreed within 0.05 eV on a centre and 1 point on a share nine times in ten, but another choice of orbitals often changes a share by 10 to 60% of itself, and typically moves a centre by 0.1 eV, or by 0.3 for an early metal's d and 0.7 for a metal's p."}, "notes": ["Our DFT code projects the states on free atoms' orbitals, made orthogonal by Löwdin's method, and our own script averages over energy, so counts and shares are approximate.", "A shell's centre is the mean energy of the middle 80% of its filled states, over all its element's atoms, and its marks are the means around their 10% and 90% points. Its count includes its share of the bonds, so a formally empty shell has one too.", "What a shell has below the lowest energy that is counted, as in the 2s bands of N, O and F, is left out, so its count can be short.", "Energies are from the valence-band top, and states are counted down to −12 eV. A shell may have gaps between its marks, so its centre is a mean and needn't be a level. Weight in a distant band can pull a mark far out, and the centre too.", "The shares of the highest filled and the lowest empty state are means over any states that are degenerate with them. Those within 0.3 eV can differ, since a flatter band nearby can outweigh that state.", "The rest of the states lies in shells that aren't named, such as most elements' outer s, or in no orbital, as between the atoms. Most metals' empty p shells aren't projected on, so their neighbours' counts and shares take in part of that weight.", "The d shell of Nd is wide enough to take in part of the neighbours' states, so its weight in the filled states can be too high.", "The remaining notes are on the crystal's structure and ground state.", "Nd is calculated as trivalent, with its 4f electrons held in the core, so their moment and levels are left out. Its PAW file is pslibrary's, regenerated with an added f projector that was set by agreement with VASP.", "The gap in r²SCAN is usually too narrow, but the 4f levels that are left out, above all Pr's and Tb's, can really lie inside a wide gap, and make the real one narrower still."], "structure": {"cell": {"a": 4.006, "c": 7.144}, "sites": [["Nd", "1a", 0, 0, 0], ["Nd", "1b", "1/3", "2/3", 0.3901], ["O", "1a", 0, 0, 0.3428], ["N", "1b", "1/3", "2/3", 0.0707], ["Cl", "1c", "2/3", "1/3", 0.6857]], "relaxed_in": "r²SCAN", "starting_structure": "a calculated one from the Alexandria database"}, "values": {"filled_shells": {"Nd 5d": {"electrons_per_atom": 1.6, "centre_eV": -2.34, "lower_mark_eV": -7.2, "upper_mark_eV": -0.3}, "O 2p": {"electrons_per_atom": 4.8, "centre_eV": -2.77, "lower_mark_eV": -3.6, "upper_mark_eV": -2.0}, "N 2p": {"electrons_per_atom": 4.0, "centre_eV": -0.67, "lower_mark_eV": -1.5, "upper_mark_eV": -0.1}, "Cl 3p": {"electrons_per_atom": 5.5, "centre_eV": -4.07, "lower_mark_eV": -4.6, "upper_mark_eV": -3.0}}, "shares_within_0.3_eV_of_the_valence_band_top_percent": {"N 2p": 70, "Nd 5d": 17, "O 2p": 6, "Cl 3p": 2, "the rest": 6}, "shares_within_0.3_eV_of_the_conduction_band_bottom_percent": {"Nd 5d": 86, "N 2p": 8, "O 2p": 1, "the rest": 5}, "shares_of_the_highest_filled_state_percent": {"N 2p": 69, "Nd 5d": 15, "O 2p": 8, "Cl 3p": 2, "the rest": 5}, "shares_of_the_lowest_empty_state_percent": {"Nd 5d": 89, "N 2p": 6, "the rest": 5}}, "ground_state": {"method": "r²SCAN", "program": "our DFT code", "energy_above_hull_meV_per_atom": 0, "magnetic_order_without_4f_moments": "none"}, "run_times": {"this_property": ["Our DFT code, r²SCAN single point with density of states (5 atoms, 196 k-points, 2,048-point k-mesh for the density of states): 44 s on 4 vCPUs (Intel Xeon)."]}}